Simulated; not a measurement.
{"formula": "Ca8PtN4", "space_group": "F-43m", "property": "Bader charges", "method": {"name": "r²SCAN, with Bader's analysis of the density", "program": "our DFT code", "known_error": "In our tests on over 100 crystals, our DFT code's and VASP's mean charges of an element differed by 0.01 e in the median, and by about 0.3 e at most, in perchlorates, where our DFT code's match a calculation with all the electrons."}, "notes": ["A Bader charge is not an oxidation state: in a salt it's usually smaller, and in an alloy it also counts how the atoms share the space.", "Our own script averages the atoms' charges, and gives any maximum of the density on a bond between two like atoms of a non-metal or metalloid to those atoms.", "The values leave out spin–orbit coupling.", "The remaining notes are on the crystal's structure and ground state.", "With spin–orbit coupling a gap in r²SCAN is usually too narrow, so it needn't be nearer the real one than the gap without."], "values": {"mean_charges_e": {"Ca": 1.35, "Pt": -1.78, "N": -2.06}, "mean_basin_volumes_Å3": {"Ca": 15.9, "Pt": 50.3, "N": 23.8}, "electrons_outside_the_atoms_per_formula_unit": 0.78}, "structure": {"cell": {"a": 10.546}, "sites": [["Ca", "16e", 0.1454, 0.1454, 0.1454], ["Ca", "16e", 0.608, 0.608, 0.608], ["Pt", "4a", 0, 0, 0], ["N", "16e", 0.3765, 0.3765, 0.3765]], "relaxed_in": "r²SCAN", "starting_structure": "a calculated one from the Alexandria database"}, "ground_state": {"method": "r²SCAN", "program": "our DFT code", "energy_above_hull_meV_per_atom": 88, "magnetic_order": "none"}, "notes_on_the_results": {"notes": ["The density has maxima away from the nuclei, whose 0.78 electrons per formula unit belong to no atom.", "The basins leave out 7% of the cell, where the density is under 0.001 electrons per bohr³ or belongs to no atom.", "The remaining notes are on the crystal's structure and ground state.", "At its size, the gap in r²SCAN is typically 20 to 40% too narrow, by our tests, and can be under half the real one."]}, "run_times": {"this_property": ["Our DFT code, r²SCAN single point with Bader charges (13 atoms, 5×5×5 k-mesh): 15 s on 4 vCPUs (AMD EPYC)."]}}